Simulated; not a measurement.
{"formula": "Ba2Ca3Si4", "space_group": "C2/m", "property": "band gap", "method": {"name": "HSE06, without phonons or spin–orbit coupling", "program": "dft", "known_error": "In our tests HSE06 closed several narrow gaps, of up to 0.3 eV, and an optical one of 0.75 eV. A zero can also be false where the real crystal has a lower symmetry."}, "caution": "The crystal's structure or ground state is in some doubt; see the notes after the results.", "structure": {"cell": {"a": 13.281, "b": 4.892, "c": 16.521, "beta": 96.33}, "sites": [["Ba", "4i", 0.0484, 0, 0.3664], ["Ba", "4i", 0.1257, 0, 0.0954], ["Ca", "4i", 0.1319, 0, 0.8581], ["Ca", "4i", 0.2276, 0, 0.5696], ["Ca", "4i", 0.3219, 0, 0.2915], ["Si", "4i", 0.3106, 0, 0.7563], ["Si", "4i", 0.4107, 0, 0.4675], ["Si", "4i", 0.4425, 0, 0.0531], ["Si", "4i", 0.4909, 0, 0.8029]], "relaxed_in": "r²SCAN", "starting_structure": "a guess, made by putting other elements into another crystal's structure, and relaxing or resizing it with learned potentials"}, "values": {"band_gap_eV": 0.0}, "ground_state": {"method": "r²SCAN", "program": "dft", "energy_above_hull_meV_per_atom": 105, "band_gap_eV": 0.0, "magnetic_order": "ferromagnetic", "kind_of_order_is_decided_in_this_method": false}, "notes_on_the_results": {"notes": ["Neither spin has a gap at the Fermi level in HSE06.", "The remaining notes are on the crystal's structure and ground state.", "The magnetic order is undecided, since a rougher run with opposed spins, which are slight within the atomic spheres, ended near or below parallel spins and wasn't followed up. DFT often gives a metal weak moments that the real one lacks, so this one's may not be real."]}, "run_times": {"this_property": ["HSE06 single point with band energies (18 atoms, 36 k-points, bands at 12 k-points, spin-polarised): 78 s on 32 vCPUs (Intel Xeon)."]}}